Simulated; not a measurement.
{"formula": "Ba2HfSe2S2", "space_group": "I4/mmm", "property": "Seebeck coefficient against doping and temperature", "of": {"carriers": "holes"}, "method": {"name": "Boltzmann equation at a constant relaxation time, on HSE06's bands with spin–orbit coupling, as our own script fitted them to its levels and r²SCAN's", "program": "The DFT code and BoltzTraP2 26.3.1", "known_error": "In our tests on 16 doped crystals with gaps under 1 eV in r²SCAN, it missed 66 measured coefficients by 20 μV/K in the median, and nine in ten by under 70. Our checks add no k-points between the lines that a note describes, so a value can occasionally be off by several times what they show, above all where many bands cross near an edge, as in a supercell."}, "notes": ["Each mass is that of one parabolic band with as many holes and the same conductivity or Seebeck coefficient.", "The values without an axis are for grains of all orientations side by side.", "While one sign of carrier conducts, the coefficient depends on how the relaxation time changes with energy, and not on its length. The second set of values has scattering in proportion to the density of states, which in doped crystals missed measurements by more, nearly always falling short, and sometimes had the wrong sign.", "Doping only moves the Fermi level in the static crystal's bands, which is crude at 10²¹ per cm³. Phonon drag and polarons are left out, and whether the crystal can be so doped or so heated isn't calculated.", "The remaining notes are on the crystal's structure and ground state.", "With spin–orbit coupling a gap in r²SCAN+rVV10 is usually too narrow, so it needn't be nearer the real one than the gap without."], "caution": "Some of these results are doubtful; see the notes after them.", "structure": {"cell": {"a": 4.939, "c": 16.352}, "sites": [["Ba", "4e", 0, 0, 0.3611], ["Hf", "2a", 0, 0, 0], ["Se", "4e", 0, 0, 0.1644], ["S", "4c", 0, 0.5, 0]], "relaxed_in": "r²SCAN+rVV10", "starting_structure": "a calculated one from the Alexandria database"}, "values": {"net_doping_per_cm3": [1e+18, 1e+19, 1e+20, 1e+21], "seebeck_coefficient_microvolt_per_K": {"300 K": [471, 282, 146, 74], "600 K": [641, 445, 266, 125], "900 K": [714, 527, 334, 161]}, "seebeck_coefficient_with_scattering_by_density_of_states_microvolt_per_K": {"300 K": [385, 195, 46, 14], "600 K": [508, 311, 132, 25], "900 K": [553, 396, 206, 58]}, "seebeck_coefficient_by_axis_microvolt_per_K": {"a": {"300 K": [485, 297, 167, 81], "600 K": [668, 472, 290, 140], "900 K": [726, 550, 356, 178]}, "c": {"300 K": [464, 273, 133, 68], "600 K": [622, 426, 247, 109], "900 K": [704, 506, 313, 142]}}, "conductivity_over_relaxation_time_1e18_per_ohm_m_s": {"300 K": [0.041, 0.4, 3.4, 26], "600 K": [0.03, 0.3, 2.8, 22], "900 K": [0.023, 0.22, 2.2, 18]}, "conductivity_over_relaxation_time_by_axis_1e18_per_ohm_m_s": {"a": {"300 K": [0.021, 0.21, 2.0, 19], "600 K": [0.019, 0.19, 1.9, 17], "900 K": [0.016, 0.16, 1.6, 14]}, "c": {"300 K": [0.079, 0.77, 6.3, 41], "600 K": [0.053, 0.52, 4.7, 33], "900 K": [0.035, 0.35, 3.4, 25]}}, "undoped_seebeck_coefficient_microvolt_per_K": {"600 K": -599, "900 K": -469}, "undoped_seebeck_coefficient_with_scattering_by_density_of_states_microvolt_per_K": {"600 K": -930, "900 K": -729}, "undoped_seebeck_coefficient_by_axis_microvolt_per_K": {"a": {"600 K": -909, "900 K": -635}, "c": {"600 K": 1324, "900 K": 987}}, "undoped_conductivity_over_relaxation_time_1e18_per_ohm_m_s": {"600 K": 3.5e-05, "900 K": 0.0042}, "undoped_conductivity_over_relaxation_time_by_axis_1e18_per_ohm_m_s": {"a": {"600 K": 4.6e-05, "900 K": 0.0057}, "c": {"600 K": 1.5e-05, "900 K": 0.0013}}, "undoped_carriers_of_each_sign_per_cm3": {"600 K": 280000000000000.0, "900 K": 3.7e+16}, "fermi_level_below_the_valence_band_top_eV": {"300 K": [-0.07, -0.01, 0.08, 0.22], "600 K": [-0.23, -0.11, 0.02, 0.19], "900 K": [-0.43, -0.25, -0.07, 0.14]}, "conductivity_mass_in_electron_masses": {"300 K": [0.69, 0.71, 0.83, 1.1], "600 K": [0.93, 0.94, 1.0, 1.3], "900 K": [1.3, 1.3, 1.3, 1.6]}, "seebeck_mass_in_electron_masses": {"300 K": [0.84, 0.88, 1.3, 2.6], "600 K": [1.6, 1.6, 1.8, 2.4], "900 K": [2.0, 2.0, 2.1, 2.3]}, "highest_power_factor_over_relaxation_time_1e10_W_per_m_K2_s": {"300 K": 15, "600 K": 35, "900 K": 46}, "doping_at_that_power_factor_per_cm3": {"300 K": 7e+20, "600 K": 8e+20, "900 K": 9e+20}, "seebeck_coefficient_at_that_power_factor_microvolt_per_K": {"300 K": 87, "600 K": 141, "900 K": 169}, "with_a_coefficient_of_at_least_100_microvolt_per_K": {"highest_power_factor_over_relaxation_time_1e10_W_per_m_K2_s": {"300 K": 15}, "doping_at_that_power_factor_per_cm3": {"300 K": 5e+20}, "seebeck_coefficient_at_that_power_factor_microvolt_per_K": {"300 K": 100}}, "gap_of_these_bands_eV": 1.27}, "ground_state": {"method": "r²SCAN+rVV10", "program": "dft", "energy_above_hull_meV_per_atom": 0, "magnetic_order": "none"}, "notes_on_the_results": {"notes": ["The bands are r²SCAN's, corrected by a fit to HSE06's own levels at 40 k-points. Near the edges the fit misses a point that is left out of it by about 1 meV, on average.", "The bands have a gap of 1.27 eV, against a gap of 0.87 eV in r²SCAN with spin–orbit coupling.", "Within 0.3 eV of their top, the valence bands have maxima at Γ (one valley), at Γ (one valley, 0.09 eV lower), at the zone-boundary point k = (0.5, 0.5, 0) (2 valleys, 0.14 eV lower) and at a point near k = (0.29, 0, 1) (4 valleys, 0.28 eV lower). Here k is in the reciprocal axes of the conventional cell. Valleys with a barrier of under 15 meV between them count as one. Where two bands cross, the interpolation can make the crossing look like a valley.", "The sums count the calculated bands' states within 1.2 eV of the band edges, with BoltzTraP2's limit on the Fermi function's argument (fd._FD_XMAX) set to 60. For the second set, our script finds the mean squared velocity at each energy in bins of 0.005 meV, on up to eight randomly shifted k-meshes.", "BoltzTraP2 interpolated the bands from 308 k-points that symmetry leaves distinct, and misses further points near the edges by about 1 meV. The crystal's lattice planes lie up to 8.2 Å apart, so each k-point near a band edge was put on a line of 12 across the zone, at right angles to those planes. As a check, the sums were repeated with lines of half as many, and with a Fourier series that is smoother from one line to the next, each time with other random shifts. That changes the given tables of Seebeck coefficients and conductivities by 2% or less, with a coefficient's size taken as at least 86 μV/K and at most 500.", "The undoped crystal's own electrons and holes change the coefficient by 10 μV/K or more up to 10¹⁸ per cm³ at 900 K, and the second set's often at heavier doping and lower temperature too. Those values hang on the gap, and on giving electrons and holes the same relaxation time.", "The undoped values hang on the gap, and the coefficient above all on the assumption that electrons and holes have the same relaxation time. At 600 and 900 K they hold only for a perfect crystal, since a real one's defects can outnumber so few carriers. At 300 K so few carriers cross the gap that they aren't given.", "The highest power factor is sought among the dopings of 10¹⁷ to 10²¹ per cm³ that give the coefficient the carriers' own sign, and leave the Fermi level within 0.5 eV of the gap. At 300 K its coefficient is under 100 μV/K in size, so the carriers' own conduction of heat would leave a poor thermoelectric.", "The remaining notes are on the crystal's structure and ground state.", "At its size, the gap in r²SCAN+rVV10 is typically 20 to 40% too narrow, by our tests, and can be under half the real one."]}, "run_times": {"this_property": ["r²SCAN single point, 2 runs (7 atoms): 9 s (75 k-points) and 11 s (243 k-points) on 4 vCPUs (AMD EPYC).", "r²SCAN single point with band energies, 2 runs (7 atoms, 147 k-points): 10 s (bands at 7 k-points) and 16 s (bands at 65 k-points) on 4 vCPUs (AMD EPYC).", "r²SCAN+SOC single point with band energies, 3 runs (7 atoms, 100 k-points): from 12 s (bands at 30 k-points) to 24 s (bands at 95 k-points) on 16 vCPUs (AMD EPYC), summing to 54 s.", "r²SCAN+SOC single point with band energies (7 atoms, 100 k-points, bands at 6 k-points): 20 s on 4 vCPUs (AMD EPYC).", "Gaussian-process model of a hybrid's correction to the bands, 3 runs: 1 to 2 s each on 4 vCPUs (AMD EPYC), summing to 5 s.", "HSE06+SOC single point with band energies, 2 runs (7 atoms, 25 k-points, light settings): 50 s (bands at 15 k-points) and 60 s (bands at 19 k-points) on 16 vCPUs (AMD EPYC).", "r²SCAN+SOC single point with band energies, 2 runs (7 atoms, 100 k-points): 20 s (bands at 86 k-points) and 21 s (bands at 85 k-points) on 16 vCPUs (Intel Xeon).", "BoltzTraP2, band interpolation and Boltzmann transport, 3 runs (7 atoms, 7 bands): from 10 s (308 irreducible k-points) to 12 s (199 irreducible k-points) on 4 vCPUs (AMD EPYC), summing to 32 s.", "BoltzTraP2, band interpolation and search for valleys (7 atoms, 7 bands, 143 irreducible k-points): 3 s on 4 vCPUs (AMD EPYC).", "Together these used 62 vCPU-minutes."]}}